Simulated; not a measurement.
{"formula": "Ba4Ir2Ga3", "space_group": "C2/m", "property": "magnetic moments under pressure", "method": {"name": "r²SCAN, from cells of slightly less and more volume with the shape and atoms relaxed, at 0 K", "program": "dft", "known_error": "In our tests of r²SCAN on three strongly magnetic metals, the net moment's fall with pressure was within 12% of the measured one in two of them, but three times too small in YFe₂, and in 29 crystals whose d ln m/d ln V was 1 or more, another meta-GGA found no magnetic order in half, and typically differed by a factor of two in the rest."}, "notes": ["The values leave out spin–orbit coupling."], "caution": "The crystal's structure or ground state is in some doubt; see the notes after the results.", "structure": {"cell": {"a": 17.213, "b": 4.103, "c": 8.025, "beta": 110.91}, "sites": [["Ba", "4i", 0.2252, 0, 0.1832], ["Ba", "4i", 0.4208, 0, 0.5927], ["Ir", "4i", 0.4256, 0, 0.0611], ["Ga", "2a", 0, 0, 0], ["Ga", "4i", 0.0956, 0, 0.7713]], "relaxed_in": "r²SCAN", "starting_structure": "a calculated one from the Alexandria database"}, "values": {"log_moment_slope_with_log_volume": -1.09, "hydrostatic_bulk_modulus_GPa": 35.6}, "ground_state": {"method": "r²SCAN", "program": "dft", "energy_above_hull_meV_per_atom": 55, "magnetic_order": "ferromagnetic", "kind_of_order_is_decided_in_this_method": false}, "notes_on_the_results": {"notes": ["With 2% less and more volume (steps of 0.02 in ln V), and the shape and atoms relaxed, in the same magnetic order, the pressure changes by +0.75 and −0.68 GPa, which is a bulk modulus of 35.6 GPa. Each 1% of volume changes a by 0.44%, b by 0.14% and c by 0.46%, and the angles too.", "The integral of the spin density's size, which is 0.10 μB per atom, changes by +2.07% when squeezed and by −2.29% when stretched, so d ln m/d ln V is −1.09. The net moment changes by +0.027 and −0.029 μB per formula unit.", "The remaining notes are on the crystal's structure and ground state.", "The magnetic order is undecided, since no order with opposed spins was tried. DFT often gives a metal weak moments that the real one lacks, so this one's may not be real."]}, "run_times": {"this_property": ["r²SCAN relaxation in a fixed cell, 9 runs (9 atoms, 405 k-points, spin-polarised): from 35 s (3 steps) to 4.5 min (5 steps) on 16 vCPUs, summing to 19 min."]}}